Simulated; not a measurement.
{"formula": "BaCu(TeO3)2", "space_group": "C2/c", "property": "electric field gradients and quadrupole couplings", "method": {"name": "r²SCAN+U (U = 3 eV on Cu)", "program": "dft", "known_error": "In our tests on 74 crystals, none a known magnet or with a U, 83 quadrupole couplings lay typically 10% from the measured ones, but small ones can be far off, and in four salts with nearly degenerate d orbitals Fe's Mössbauer splittings were mostly 1.6 to 3 times too large."}, "notes": ["The gradients are for atoms at rest. Vzz is the tensor's principal value of largest size. A coupling is the size of eQVzz/h, for the isotope's tabulated quadrupole moment Q (Stone, IAEA, INDC(NDS)-0833, 2021). A site's number counts its element's sites in the structure's order.", "Spin–orbit coupling is left out, which can move the gradients at and beside Te. In our tests it moved some heavy elements' by next to nothing, and Bi's in Bi₂Se₃ by over half.", "The gradients are those of the magnetic state, whose order, uneven filling of the orbitals or slight distortion can give a site a gradient or an asymmetry that the structure's symmetry forbids. Where it makes a site's atoms differ, the largest is given. An NQR line leaves out the hyperfine field of that order, which would split it.", "The remaining notes are on the crystal's structure and ground state.", "In our tests on ten oxides and oxychlorides of divalent Cu, the gap in r²SCAN with a U missed measured ones by 0.4 eV on average, and was from 1.0 too narrow to 0.4 too wide.", "r²SCAN+U can choose the wrong magnetic order, or give one to a crystal that really has none."], "caution": "The crystal's structure or ground state is in some doubt; see the notes after the results.", "structure": {"cell": {"a": 8.363, "b": 5.309, "c": 16.108, "beta": 90.11}, "sites": [["Ba", "4e", 0, 0.037, 0.25], ["Cu", "4a", 0, 0, 0], ["Te", "8f", 0.1517, 0.4995, 0.415], ["O", "8f", 0.0494, 0.1876, 0.9012], ["O", "8f", 0.0337, 0.2967, 0.0711], ["O", "8f", 0.1883, 0.4379, 0.3041]], "relaxed_in": "r²SCAN+U (U = 3 eV on Cu)", "starting_structure": "a calculated one from the Open Quantum Materials Database"}, "values": {"sites": {"Ba": {"Vzz_1e21_V_per_m2": 4.76, "asymmetry": 0.66, "isotope": "137Ba", "quadrupole_coupling_size_MHz": 27.2, "highest_NQR_line_MHz": 14.5}, "Cu": {"Vzz_1e21_V_per_m2": -7.18, "asymmetry": 0.14, "Vzz_axis": "at 88° to its shortest bond (to O)", "isotope": "63Cu", "quadrupole_coupling_size_MHz": 38.2, "highest_NQR_line_MHz": 19.2}, "Te": {"Vzz_1e21_V_per_m2": -43.8, "asymmetry": 0.18}, "O1": {"Vzz_1e21_V_per_m2": 10.1, "asymmetry": 0.48, "isotope": "17O", "quadrupole_coupling_size_MHz": 6.23, "highest_NQR_line_MHz": 1.8}, "O2": {"Vzz_1e21_V_per_m2": 9.53, "asymmetry": 0.65, "isotope": "17O", "quadrupole_coupling_size_MHz": 5.9, "highest_NQR_line_MHz": 1.65}, "O3": {"Vzz_1e21_V_per_m2": 10.9, "asymmetry": 0.17, "isotope": "17O", "quadrupole_coupling_size_MHz": 6.77, "highest_NQR_line_MHz": 2.02}}}, "ground_state": {"method": "r²SCAN+U", "program": "dft", "energy_above_hull_meV_per_atom": 24, "magnetic_order": "antiferromagnetic"}, "notes_on_the_results": {"notes": ["Among the atoms of Cu, Vzz lies along 2 different directions.", "By Löwdin's projections, Cu's d orbitals hold 9.29 electrons, and dxy + dx²−y² − (dxz + dyz)/2 − dz² is −0.60, with z along the axis of Vzz. These counts move charge from anions to cations, so they compare only between sites with like neighbours, and to about 0.03 electron. A positive imbalance makes Vzz more positive, but uneven p orbitals, which aren't counted, often outweigh it.", "The remaining notes are on the crystal's structure and ground state.", "The electrons with a U may settle in several states, and this is the lowest that a search found in this cell."]}, "run_times": {"this_property": ["r²SCAN+U single point with electric field gradients (40 atoms, 60 k-points, spin-polarised): 2.8 min on 16 vCPUs (AMD EPYC).", "r²SCAN+U single point (40 atoms, 60 k-points, spin-polarised): 3.2 min on 16 vCPUs (AMD EPYC).", "Together these used 96 vCPU-minutes."]}}